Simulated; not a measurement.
{"formula": "Na2PuSbTe4", "space_group": "P2/m", "property": "altermagnetism and spin splitting", "method": {"name": "r²SCAN+rVV10", "program": "dft", "known_error": "Its classing of a given order agreed with a second analysis for all 137 antiferromagnets in our tests, so it is as sure as the calculated order and structure."}, "notes": ["The values leave out spin–orbit coupling.", "The remaining notes are on the crystal's structure and ground state.", "A partly filled 5f shell has several states in r²SCAN, and a calculation can end in one that is up to 0.1 eV per atom above the lowest, with another gap and another ranking of the magnetic orders.", "The moments on plutonium are the spins alone, without the orbital moment, which opposes the spin and is usually as large or larger. The real moments on plutonium, and their order, may be quite different, or they may vanish. With five 5f electrons plutonium's real moment is about 1 μB at most, and with six it is zero, so a larger spin here doesn't mean a larger real moment.", "With moments on an open 5f shell, the gap in r²SCAN+rVV10 was typically one to two thirds of HSE06's in our tests, both without spin–orbit coupling, which may narrow them.", "r²SCAN+rVV10 can choose the wrong magnetic order, or give one to a crystal that really has none."], "values": {"is_altermagnet": false, "largest_spin_moment_within_a_sphere_μB": 4.95}, "structure": {"cell": {"a": 7.734, "b": 4.472, "c": 7.815, "beta": 109.41}, "sites": [["Na", "1a", 0, 0, 0], ["Na", "1e", 0.5, 0.5, 0], ["Pu", "1f", 0, 0.5, 0.5], ["Sb", "1g", 0.5, 0, 0.5], ["Te", "2m", 0.2512, 0, 0.7379], ["Te", "2n", 0.2593, 0.5, 0.2649]], "relaxed_in": "r²SCAN+rVV10", "starting_structure": "a calculated one from the Alexandria database"}, "ground_state": {"method": "r²SCAN+rVV10", "program": "dft", "energy_above_hull_meV_per_atom": 8, "magnetic_order": "antiferromagnetic"}, "notes_on_the_results": {"notes": ["In the calculated order, spins are parallel out to 4.47 Å, and opposed in all of the Pu–Pu pairs at 7.73 Å and in none at 7.82 Å. The real crystal's pattern can be another.", "It isn't an altermagnet, since a translation takes one spin's atoms to the other's, which makes the two spins' bands the same at every k-point. None of the orders that were searched is one."]}}